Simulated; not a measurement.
{"film": "amorphous In–Ga–Zn oxide (In:Ga:Zn = 4:2:3)", "defect": "one added Cl", "series": "Added Cl atoms in amorphous In–Ga–Zn oxide (In:Ga:Zn = 4:2:3), from site to site", "method": "Plane-wave PAW DFT in our DFT code, at the one k-point (¼, ¼, ¼) and at the film's own fixed lattice. r²SCAN found the structures, with the middle of a smooth cutoff at 330 eV in the searches and then at 540 eV. HSE06, DD-PBE0 and HISS are single points at those structures, at 510 eV. DD-PBE0 has 1/ε∞ = 0.267 of exact exchange, by the film's calculated ε∞, and HISS is a double range-separated hybrid. An even number of electrons was relaxed without spin, and then tested for a lower magnetic state in r²SCAN, but not in the hybrids. \"HSE06, relaxed\" is no single point, but has each structure converged again in HSE06. At each charge DFT relaxed starting structures about the site. Where a first round of those gave a form of the wanted sort, with an even number of electrons, a learned potential proposed more. The lowest form of that sort was taken, which needn't be the lowest in the cell. Where hops were searched, it then settled, step by step, into any lower minimum that it reaches with its charge kept, either over less than 0.2 eV or, if that minimum is no hop away, by a way no higher than its lowest hop. The film wasn't annealed about it. Only the ion Cl⁻ was searched, between the film's atoms or in the place of an O that it pushes out. The first starts lay within about 3.5 Å of the chosen O, and were followed wherever they relaxed to. A formation energy has the Fermi level at the same method's conduction edge, counts Cl from ½Cl₂ at rest, and has Kumagai and Oba's correction for a charge's images. The edges are from a 2×2×2 mesh through Γ. Electrons that spread over more than a quarter of the atoms are the band's, and give no value. Atoms' charges and spins, lengths and harmonic wavenumbers are r²SCAN's, the last with all but the defect's own atoms held. A free energy adds the ideal gases, those atoms' modes and an O₂'s spin states, less the chosen O's three modes for each O of the film that those atoms include or replace, and no other change in the film's vibrations or edges. To see whether the glass itself had relaxed, each of r²SCAN's forms was undone and relaxed, which can miss a gain. A form one hop away wasn't, and may include one. It's the end of a hop that was recorded, and others may end lower. In, Ga and Zn count as bonded to O, F or N within 2.65, 2.35 and 2.5 Å, and to Cl within 0.35 more. Two anions are bonded within 2.1 Å, or 2.3 with Cl. A metal's count of O leaves out an added O₂. Its bond to O is broken or made if it passes that length by 0.15 Å on both sides. Coordinates are in Å from the middle of the defect's anions, or from the O that has most of a lone hole, as are a form's distances to the chosen site and to other forms. The film's change leaves out any atom that is added or taken out, with its bonds.", "film's_making": "The film is modelled by 6 cubic, periodic and stoichiometric cells of 168 atoms, with no surface and no hydrogen of their own. A learned potential cooled each from a melt, at 10 K/ps from 1,900 to 700 K, at no pressure. 2 more of this film's cells were dropped for beginning to crystallise. r²SCAN relaxed the cells to zero pressure, though a cube keeps a shear stress of about 1 GPa, and aged them: it put a vacancy (neutral, and +2) or a proton at each O, or a hydride beside each metal atom, relaxed, undid that and relaxed again, and kept any form that was over 0.04 eV lower with no O–O or metal–metal bond. A wider search can still find lower ones. A sputtered or ALD film isn't made so, and its structure may differ.", "known_errors": "At 30 sites of ten such defects in three compositions, r²SCAN's search was repeated with up to twice the starts and other random shakes. Of their 55 forms, 51 kept their energy within 0.05 eV. The other four differed by 0.3 to 0.5 eV (20 to 35% of r²SCAN's mean gap), two each way, so a search can miss a lower form. In cells four times as large, relaxed again in r²SCAN at the lower cutoff and with no new search, 55 formation energies moved by 0.13 eV, and 39 levels by 0.12 (root mean squares; both about 9% of that gap). Those of charged added O, of two holes and of two trapped electrons moved by up to 0.5. At the same structures, 16 r²SCAN levels differed in VASP by 0.04 eV, and 47 formation energies by 0.08 (root mean squares; 3 and 6% of that gap).", "lab_check": "No energy or level of this defect in an amorphous film was compared with a measurement, so those and their trends with composition are unchecked. In crystals, the enthalpies of making ZnCl₂, GaCl₃ and InCl₃ from their metals' oxides and Cl₂, with O₂ given off, were compared with measured ones, at 298 K and with r²SCAN's harmonic modes. HSE06's were 0.06 eV off for each Cl (a root mean square; 25% of these small enthalpies), within our bar of 0.2 eV, r²SCAN's 28%, DD-PBE0's 24% and HISS's 9%. HSE06's changes between metals were off by 12% of the measured changes, within our bar of 50%. None has dispersion, which would lower these open crystals, so errors may cancel there. HSE06's gap of amorphous InGaZnO₄ is 21% under measured ones, and DD-PBE0's and HISS's are 8 to 9% over.", "cell": {"atoms": "In32 Ga16 Zn24 O96", "side_Å": 12.93, "film's_density_g/cm³": 6.04}, "site": "cell 2, site 113, an O that was chosen at random, apart from its cell's others", "cell's_gap_eV": {"r²SCAN": 1.25, "HSE06": 2.36, "DD-PBE0": 3.23, "HISS": 3.31, "HSE06, relaxed": 2.39}, "calculated_static_permittivity_in_the_correction": 13.1, "charges": [{"charge": "−1", "starting_structures": "54", "it_is": "a chloride ion", "its_anions": [{"atom": "Cl", "its_metals_(and_how_many_O_each_has)": "Zn at 2.61 Å (4 O), In at 2.61 Å (5 O), In at 2.87 Å (5 O), In at 2.90 Å (5 O)", "Bader_charge_e": -0.69}], "from_the_chosen_site_Å": 6.19, "film's_change": {"furthest_move": "O by 0.83 Å", "move_over_0.5_Å": "1 O", "bonds_made": "1 Ga–O"}, "atoms_within_3.5_Å_xyz": "Cl 0.00 0.00 0.00; Zn 0.29 2.39 1.01; In 0.19 -2.57 -0.43; O -1.89 -1.75 -0.77; O 2.09 1.70 0.35; Ga 2.69 -0.03 0.81; O -0.43 2.73 -0.73; In 1.39 1.78 -1.76; In -1.23 -0.60 -2.55; O -2.30 -0.17 1.95; O 2.58 -1.57 -0.27; O 0.22 -2.70 1.69; O 2.03 -0.55 2.45; Zn -1.10 -1.49 2.65; O 0.25 -2.10 -2.49; O 0.41 0.67 -3.17", "its_own_atoms'_wavenumbers_cm⁻¹": [297, 180, 143], "formation_energy_eV": {"r²SCAN": -0.54, "HSE06": -0.43, "DD-PBE0": -0.84, "HISS": -0.96, "HSE06, relaxed": -0.47}, "of_which_the_images'_correction_in_r²SCAN_eV": 0.1, "to_add_for_a_free_energy_eV": {"against": "1 bar of Cl₂", "100 °C": 0.34}}], "note_on_the_runs": "A run of rough relaxations has up to four, with the time of all and the steps of the longest.", "run_times": ["rough r²SCAN relaxations of a search, in our DFT code, 16 runs (168 to 169 atoms): 64 to 1,133 s each on 4 vCPUs (AMD EPYC, Intel Xeon).", "relaxations with a learned potential, and not DFT (169 atoms): 6 s on one shared H100.", "r²SCAN relaxation and single point, in our DFT code, 2 runs (168 to 169 atoms): 190 to 390 s each on 8 vCPUs (AMD EPYC, Intel Xeon).", "single points in HSE06, DD-PBE0, HISS, with the search for lower states, in our DFT code (169 atoms): 64 s on one H100.", "HSE06 relaxation and single point, in our DFT code (169 atoms): 29 s on one H100.", "r²SCAN force constants by finite differences, in our DFT code, 2 runs (168 to 169 atoms): 164 to 254 s each on 8 vCPUs (AMD EPYC, Intel Xeon).", "the molecule Cl₂ in each method, with its modes, in our DFT code (2 atoms): 168 s on 8 vCPUs (AMD EPYC).", "rough r²SCAN relaxations of a search, in our DFT code (168 atoms): 41 s on 8 vCPUs (AMD EPYC).", "single points in HSE06, DD-PBE0, HISS, with the search for lower states, in our DFT code (168 atoms): 38 s on one H200.", "HSE06 relaxation and single point, in our DFT code (168 atoms): 31 s on one H200.", "single points in r²SCAN, HSE06, DD-PBE0, HISS, with the search for lower states, in our DFT code (168 atoms): 125 s on one H200.", "single points in HSE06, with the search for lower states, in our DFT code (168 atoms): 36 s on one H200."]}